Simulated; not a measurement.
{"formula": "K3NpO4(O2)", "space_group": "P2_1/c", "property": "Mössbauer parameters", "of": {"nucleus": "237Np"}, "method": {"name": "r²SCAN", "program": "dft", "known_error": "In our tests its isomer shifts missed 6 measured ones by 6 mm/s on average, of a range of 92."}, "notes": ["The parameters are for atoms at rest. They are calculated with harder PAW data than usual. Velocities are for the γ ray of 59.54 keV. The coupling is eQVzz, for the ground level's tabulated quadrupole moment Q of +3886 mb (Stone, IAEA, INDC(NDS)-0833, 2021).", "The isomer shift is against NpAl₂, from the density at the nucleus by a straight line that is fitted to the measured shifts of 6 sites. So few sites, of which only one is in a metal, make the known error itself unsure. The one of Np(VI) was missed by 16 mm/s when it was left out of the fit. We haven't compared this nucleus's calculated couplings with measured ones.", "Spin–orbit coupling is left out, which can move the gradients at and beside Np. In our tests it moved some heavy elements' by next to nothing, and Bi's in Bi₂Se₃ by over half.", "Where the asymmetry is near 1, the signs and Vzz's axis say little.", "The remaining notes are on the crystal's structure and ground state.", "Where empty 5f levels set the gap, that in r²SCAN can be far narrower than a hybrid functional's, and we haven't tested it against measurement."], "values": {"sites": {"Np": {"isomer_shift_mm_per_s": -76, "quadrupole_coupling_mm_per_s": 129.02, "Vzz_1e21_V_per_m2": 65.9, "asymmetry": 0.86, "Vzz_axis": "towards a neighbouring O"}}}, "structure": {"cell": {"a": 5.374, "b": 6.542, "c": 10.989, "beta": 118.33}, "sites": [["K", "2a", 0, 0, 0], ["K", "4e", 0.2683, 0.0434, 0.7645], ["Np", "2d", 0.5, 0, 0.5], ["O", "4e", 0.0861, 0.5884, 0.0046], ["O", "4e", 0.2913, 0.0309, 0.3012], ["O", "4e", 0.4731, 0.2162, 0.0194]], "relaxed_in": "r²SCAN", "starting_structure": "a calculated one from the Alexandria database"}, "ground_state": {"method": "r²SCAN", "program": "dft", "energy_above_hull_meV_per_atom": 40, "magnetic_order": "none"}, "run_times": {"this_property": ["r²SCAN single point with electric field gradients (20 atoms, 120 k-points, 800 eV cutoff): 21 s on 16 vCPUs (AMD EPYC)."]}}